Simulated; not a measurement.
{"formula": "V4WRu5", "space_group": "P4/mmm", "property": "relaxed structure and formation energy", "method": {"name": "r²SCAN", "program": "dft", "known_error": "On magnetic metals in our tests, it missed measured formation enthalpies by 0.08 eV per atom and volumes by 2% on average. Its competing phases and elements may have used any of our builds. Put on one zero, their energies agreed within 0.13 meV per atom in nine of ten, but about one magnetic run in fifty ended in another state."}, "notes": ["A learned potential took the relaxation's first steps, and DFT finished it. No distortion of lower symmetry was looked for, except any that an order of spins or orbitals brings, so the crystal may be unstable against one.", "The values with spin–orbit coupling rest on a further run, with no atom moved and the spins started along c. All the others leave it out.", "The hull is built from a list of measured and predicted phases of these elements, in the same method. Most of those were relaxed by a learned potential and then loosely by DFT, which in a few left the potential's cell as it was.", "In our tests the cohesive energies of 22 transition metals missed by 0.4 eV per atom on average, and a compound carries its elements' errors in proportion.", "The states at the Fermi level are averaged over about 0.1 eV.", "A label such as V1 counts that element's sites, in the structure's order.", "The formation energy is relative to bcc V, bcc W and hcp Ru.", "Our list of phases has no other structure of this formula, so none was compared.", "r²SCAN can give a metal moments that are too large, or that the real one lacks, and can choose the wrong order."], "caution": "Some of these results are doubtful; see the notes after them.", "structure": {"cell": {"a": 2.934, "c": 15.884}, "sites": [["V", "2g", 0, 0, 0.2082], ["V", "2g", 0, 0, 0.4032], ["W", "1a", 0, 0, 0], ["Ru", "1d", 0.5, 0.5, 0.5], ["Ru", "2h", 0.5, 0.5, 0.1189], ["Ru", "2h", 0.5, 0.5, 0.3072]], "relaxed_in": "r²SCAN", "before_relaxation": {"source": "a calculated one from the Alexandria database", "space_group": "P4/mmm", "cell": {"a": 2.941, "c": 16.104}, "sites": [["V", "2g", 0, 0, 0.2089], ["V", "2g", 0, 0, 0.4031], ["W", "1a", 0, 0, 0], ["Ru", "1d", 0.5, 0.5, 0.5], ["Ru", "2h", 0.5, 0.5, 0.1181], ["Ru", "2h", 0.5, 0.5, 0.3081]]}}, "values": {"formation_energy_eV_per_atom": -0.213, "energy_above_hull_meV_per_atom": 68, "cohesive_energy_eV_per_atom": 6.03, "band_gap_eV": 0.0, "states_at_fermi_level_per_eV_per_atom": 0.99, "unenhanced_sommerfeld_coefficient_mJ_per_K2_per_mol_of_atoms": 2.34, "density_g_per_cm3": 10.84, "volume_Å3_per_atom": 13.68, "magnetic_order": "ferromagnetic", "kind_of_order_is_decided_in_this_method": false, "net_moment_μB_per_formula_unit": 2.35, "formation_energy_with_spin_orbit_eV_per_atom": -0.211, "band_gap_with_spin_orbit_eV": 0.0, "states_at_fermi_level_with_spin_orbit_per_eV_per_atom": 0.97, "dimensions_of_bonding": 3, "is_polar": false, "nearest_neighbours_Å": {"V–Ru": 2.51, "W–Ru": 2.81}, "neighbours": {"V1": "8 Ru (4 at 2.51 and 4 at 2.60 Å), 5 V (4 at 2.93 and 1 at 3.10 Å) and 1 W at 3.31 Å", "V2": "8 Ru (4 at 2.57 and 4 at 2.58 Å) and 6 V (4 at 2.93, 1 at 3.08 and 1 at 3.10 Å)", "W": "8 Ru at 2.81 Å, 4 W at 2.93 Å and 2 V at 3.31 Å", "Ru1": "8 V at 2.58 Å and 6 Ru (4 at 2.93 and 2 at 3.06 Å)", "Ru2": "4 V at 2.51 Å, 4 W at 2.81 Å and 5 Ru (4 at 2.93 and 1 at 2.99 Å)", "Ru3": "8 V (4 at 2.57 and 4 at 2.60 Å) and 6 Ru (4 at 2.93, 1 at 2.99 and 1 at 3.06 Å)"}, "lowest_mixture_of_other_formulas": [{"formula": "V3Ru5", "space_group": "Pbam", "share_of_atoms": 0.65, "formation_energy_eV_per_atom": -0.29, "structure_is_by_analogy": true}, {"formula": "V5Ru3", "space_group": "Cmmm", "share_of_atoms": 0.25, "formation_energy_eV_per_atom": -0.367, "structure_is_from": "Alexandria"}, {"formula": "W", "share_of_atoms": 0.1}], "energy_above_that_mixture_meV_per_atom": 68}, "notes_on_the_results": {"notes": ["The magnetic order is undecided, since the lowest states are too close to rank with confidence."]}, "run_times": {"relaxation_and_ground_state": ["The learned potential PET-OMat, first guess at the structure, which DFT may not use (10 atoms): 7 s on 4 vCPUs (Intel Xeon).", "r²SCAN single point, 8 runs (10 atoms): from 12 s (288 k-points, light settings) to 2.6 min (288 k-points, spin-polarised, light settings) on 4 vCPUs (Intel Xeon), summing to 6.6 min.", "r²SCAN single point, 10 runs (spin-polarised): from 9 s to 43 s (both of those: 20 atoms, 144 k-points, light settings) on 16 vCPUs, summing to 3.9 min.", "r²SCAN relaxation, 4 runs (spin-polarised): from 11 s (10 atoms, 324 k-points, 5 steps) to 44 s (20 atoms, 338 k-points, 4 steps) on 16 vCPUs, summing to 2.3 min.", "r²SCAN single point, 15 runs (spin-polarised, light settings): from 21 s to 67 s (both of those: 20 atoms, 144 k-points) on 16 vCPUs, summing to 8.9 min.", "r²SCAN single point with band energies (10 atoms, 676 k-points, bands at 169 k-points, spin-polarised): 19 s on 16 vCPUs (AMD EPYC).", "r²SCAN single point with density of states (10 atoms, 162 k-points, 1,296-point k-mesh for the density of states, spin-polarised): 20 s on 16 vCPUs (Intel Xeon).", "r²SCAN+SOC single point with density of states (10 atoms, 162 k-points, 1,296-point k-mesh for the density of states): 43 s on 16 vCPUs (AMD EPYC).", "Together these used 4.9 vCPU-hours."]}}